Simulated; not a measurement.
{"formula": "NaY(IO3)4", "space_group": "Cc", "property": "Bader charges", "method": {"name": "r²SCAN+rVV10, with Bader's analysis of the density", "program": "our DFT code", "known_error": "In our tests on over 100 crystals, our DFT code's and VASP's mean charges of an element differed by 0.01 e in the median, and by about 0.3 e at most, in perchlorates, where our DFT code's match a calculation with all the electrons."}, "notes": ["Sites are numbered by element in the order of the structure's list, and are given only where an element's atoms differ by 0.05 e or more.", "A Bader charge is not an oxidation state: in a salt it's usually smaller, and in an alloy it also counts how the atoms share the space.", "Our own script averages the atoms' charges, and gives any maximum of the density on a bond between two like atoms of a non-metal or metalloid to those atoms.", "The values leave out spin–orbit coupling.", "The remaining notes are on the crystal's structure and ground state.", "The gap in r²SCAN+rVV10 is typically 20 to 30% too narrow, by our tests."], "structure": {"cell": {"a": 31.014, "b": 5.516, "c": 12.486, "beta": 91.02}, "sites": [["Na", "4a", 0.0004, 0.231, -0.0031], ["Na", "4a", 0.0747, 0.2767, 0.4049], ["Y", "4a", 0.1635, 0.1905, 0.7986], ["Y", "4a", 0.46, 0.2882, 0.7945], ["I", "4a", 0.0445, 0.2538, 0.752], ["I", "4a", 0.1019, 0.1994, 0.0916], ["I", "4a", 0.1828, 0.2967, 0.5063], ["I", "4a", 0.242, 0.2601, 0.2014], ["I", "4a", 0.2807, 0.1792, 0.9304], ["I", "4a", 0.3436, 0.3093, 0.6593], ["I", "4a", 0.3823, 0.2465, 0.3856], ["I", "4a", 0.439, 0.1941, 0.0884], ["O", "4a", 0.0148, 0.4971, 0.8158], ["O", "4a", 0.0228, 0.0138, 0.8377], ["O", "4a", 0.0638, 0.4481, 0.0955], ["O", "4a", 0.0627, 0.0192, 0.5462], ["O", "4a", 0.0936, 0.3273, 0.83], ["O", "4a", 0.1056, 0.1048, 0.2325], ["O", "4a", 0.1463, 0.0906, 0.4331], ["O", "4a", 0.1507, 0.3327, 0.6264], ["O", "4a", 0.1616, 0.4291, 0.9476], ["O", "4a", 0.1963, 0.0579, 0.1715], ["O", "4a", 0.2146, 0.469, 0.2897], ["O", "4a", 0.2303, 0.0541, 0.8748], ["O", "4a", 0.2386, 0.4355, 0.0778], ["O", "4a", 0.2835, 0.0038, 0.5506], ["O", "4a", 0.3056, 0.4714, 0.7419], ["O", "4a", 0.3164, 0.0057, 0.8455], ["O", "4a", 0.3424, 0.5002, 0.5414], ["O", "4a", 0.3848, 0.054, 0.5044], ["O", "4a", 0.3926, 0.4381, 0.7219], ["O", "4a", 0.4076, 0.0387, 0.2921], ["O", "4a", 0.4305, 0.4279, 0.417], ["O", "4a", 0.461, 0.0914, 0.6358], ["O", "4a", 0.4708, 0.1717, 0.9691], ["O", "4a", 0.4749, 0.4021, 0.1635]], "relaxed_in": "r²SCAN+rVV10", "starting_structure": "a measured one from the Crystallography Open Database"}, "values": {"mean_charges_e": {"Na": 0.9, "Y": 2.35, "I": 2.72, "O": -1.18}, "charges_of_unlike_sites_e": {"I1": 2.75, "I2": 2.66, "I3": 2.76, "I4": 2.73, "I5": 2.7, "I6": 2.69, "I7": 2.74, "I8": 2.76, "O1": -1.21, "O2": -1.22, "O3": -1.15, "O4": -1.16, "O5": -1.2, "O6": -1.18, "O7": -1.21, "O8": -1.18, "O9": -1.18, "O10": -1.2, "O11": -1.18, "O12": -1.2, "O13": -1.15, "O14": -1.13, "O15": -1.14, "O16": -1.14, "O17": -1.13, "O18": -1.15, "O19": -1.2, "O20": -1.19, "O21": -1.21, "O22": -1.2, "O23": -1.18, "O24": -1.2}, "mean_basin_volumes_Å3": {"Na": 8.5, "Y": 12.2, "I": 16.1, "O": 15.1}}, "ground_state": {"method": "r²SCAN+rVV10", "program": "our DFT code", "energy_above_hull_meV_per_atom": 0, "magnetic_order": "none"}, "run_times": {"this_property": ["Our DFT code, r²SCAN+rVV10 single point with Bader charges (72 atoms, 40 k-points): 6.0 min on 16 vCPUs (Intel Xeon)."]}}